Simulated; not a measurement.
{"formula": "TlVO2(TeO3)", "space_group": "Pna2_1", "property": "spin–orbit splittings at the band edges", "method": {"name": "r²SCAN with spin–orbit coupling", "program": "dft", "known_error": "In our tests on 11 semiconductors with no atom heavier than tellurium, r²SCAN's split-off energies were typically 5% under the measured ones (in Carrier and Wei, arXiv:cond-mat/0403409), while its gaps are usually too narrow, and its spin splittings have had only one test against measurement (Sakano et al., arXiv:1205.3005)."}, "notes": ["The bands, and so the gap, were made self-consistent with spin–orbit coupling, with no atom moved.", "Coordinates of k are in the reciprocal axes of the conventional cell.", "The remaining notes are on the crystal's structure and ground state.", "In our tests on thirteen oxides of pentavalent V, the gap in r²SCAN was from 13% narrower than the measured one to 30% wider, and more often wider."], "values": {"r²SCAN_gap_without_the_coupling_eV": 2.65, "r²SCAN_gap_with_the_coupling_eV": 2.62, "valence_top_at": "Γ", "conduction_bottom_at": "near k = (0, 0.12, 0)", "valence_spin_splitting_meV": 0, "valence_spin_splitting_coefficient_α_eV_Å": "under 0.05", "conduction_spin_splitting_meV": 21, "conduction_spin_splitting_coefficient_α_eV_Å": 0.14}, "structure": {"cell": {"a": 7.287, "b": 8.646, "c": 7.902}, "sites": [["Tl", "4a", 0.0273, 0.1055, 0], ["V", "4a", 0.2254, 0.7417, 0.1245], ["Te", "4a", 0.0226, 0.5361, 0.8121], ["O", "4a", 0.064, 0.1731, 0.6501], ["O", "4a", 0.1005, 0.5528, 0.0465], ["O", "4a", 0.1288, 0.6334, 0.3546], ["O", "4a", 0.2282, 0.8203, 0.9325], ["O", "4a", 0.2422, 0.4214, 0.76]], "relaxed_in": "r²SCAN", "starting_structure": "a calculated one from the Materials Project"}, "ground_state": {"method": "r²SCAN", "program": "dft", "energy_above_hull_meV_per_atom": 0, "magnetic_order": "none"}, "notes_on_the_results": {"notes": ["Without the coupling, neither edge is a threefold level that lies clear of the other bands, so no split-off energy is given.", "Spins at the valence edge: the band's two branches lie within 1 meV of each other. Near Γ they have no splitting that is linear in k, or one with a coefficient under 0.05 eV Å. The fit gives about 0.026, which is too small to be resolved here.", "Spins at the conduction edge: the band's two branches lie 21 meV apart. The edge lies 0.091 Å⁻¹ from Γ, where time reversal makes them meet, and 6.7 meV lower than the band there. Near Γ they part by 2αk, with a linear coefficient α of 0.14 eV Å along [0 1 0], 0.05 along [1 0 0], and next to nothing at right angles to both. The spins keep mostly to one axis, along [1 0 0]. Their component along it makes up 94% of their squared length, with each direction of k weighted by its splitting squared. But the spin–orbit field that splits the branches keeps less to one axis than the spins do, since they follow it more fully along some axes than along others. The field's share, which is the largest α² over the sum of α² along α's three principal axes, is 88%, and counts as the overall share. Rashba's pattern makes up 74% of the spins' squared length, with the same weights."]}, "run_times": {"this_property": ["r²SCAN+SOC single point with band energies (32 atoms, 24 k-points, with a search for the band edges over many further k-points): 2.1 min on 16 vCPUs (AMD EPYC)."]}}